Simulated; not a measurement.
{"formula": "Mg16InAl12", "space_group": "I-43m", "property": "orbital make-up of the electronic states", "method": {"name": "r²SCAN, with Löwdin's projections of the states", "program": "our DFT code", "known_error": "In our tests on 61 crystals, our DFT code and VASP agreed within 0.05 eV on a centre and 1 point on a share nine times in ten, but another choice of orbitals often changes a share by 10 to 60% of itself, and typically moves a centre by 0.1 eV, or by 0.3 for an early metal's d and 0.7 for a metal's p."}, "notes": ["Our DFT code projects the states on free atoms' orbitals, made orthogonal by Löwdin's method, and our own script averages over energy, so counts and shares are approximate.", "A shell's centre is the mean energy of the middle 80% of its filled states, over all its element's atoms, and its marks are the means around their 10% and 90% points. Its count includes its share of the bonds, so a formally empty shell has one too.", "Energies are from the Fermi level, and states are counted down to −17 eV. A shell may have gaps between its marks, so its centre is a mean and needn't be a level. Weight in a distant band can pull a mark far out, and the centre too.", "Densities of states are of both spins, and are converged to about 5%, except beside narrow peaks and in dips. Those at the Fermi level are averaged over about 0.1 eV, so beside a steep edge they take in its tail.", "These states are calculated without spin–orbit coupling, which would split In 5p."], "caution": "Some of these results are doubtful; see the notes after them.", "values": {"filled_shells": {"In 5s": {"electrons_per_atom": 1.4, "centre_eV": -4.5, "lower_mark_eV": -9.5, "upper_mark_eV": -0.8}, "In 5p": {"electrons_per_atom": 1.9, "centre_eV": -4.62, "lower_mark_eV": -8.3, "upper_mark_eV": -0.8}, "Al 3p": {"electrons_per_atom": 3.0, "centre_eV": -3.27, "lower_mark_eV": -6.7, "upper_mark_eV": -0.9}}, "states_at_the_fermi_level_per_eV_per_atom": 0.31, "mean_states_per_eV_per_atom_in_ranges_from_the_fermi_level": {"−1.5 to 0 eV": 0.34, "−0.3 to 0 eV": 0.28, "0 to 0.3 eV": 0.42, "0 to 1.5 eV": 0.42}, "shares_at_the_fermi_level_percent": {"Al 3p": 38, "In 5p": 3, "In 5s": 1, "the rest": 58}, "states_at_the_fermi_level_per_eV_per_atom_of_its_element": {"In 5s": 0.092, "In 5p": 0.31, "Al 3p": 0.28}}, "structure": {"cell": {"a": 10.493}, "sites": [["Mg", "8c", 0.171, 0.171, 0.171], ["Mg", "24g", 0.1432, 0.1432, 0.4576], ["In", "2a", 0, 0, 0], ["Al", "24g", 0.0915, 0.0915, 0.7223]], "relaxed_in": "r²SCAN", "starting_structure": "a calculated one from the Materials Project"}, "ground_state": {"method": "r²SCAN", "program": "our DFT code", "energy_above_hull_meV_per_atom": 29, "magnetic_order": "none"}, "notes_on_the_results": {"notes": ["Within 1.5 eV of the Fermi level the density of states, per eV and atom and averaged over about 0.1 eV, is highest (0.47) at +0.90 eV. Within 1.5 eV of the Fermi level it is lowest (0.25) at −0.65 eV.", "The rest of the states lies in shells that aren't named, such as most elements' outer s, or in no orbital, as between the atoms. At the Fermi level it is so large that the named shells are a poor description. Most metals' empty p shells aren't projected on, so their neighbours' counts and shares take in part of that weight.", "The remaining notes are on the crystal's structure and ground state.", "Another structure of this formula, one from the Materials Project in space group Cm, lies 16 meV per atom below the crystal."]}, "run_times": {"this_property": ["Our DFT code, r²SCAN single point with density of states (29 atoms, 5×5×5 k-mesh, 9×9×9 k-mesh for the density of states): 88 s on 16 vCPUs (Intel Xeon)."]}}